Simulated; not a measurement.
{"material": "amorphous La₄₆Hf₃₁Al₂₃ oxide", "nominal_atomic_percent": {"Al": 8.66, "Hf": 11.68, "La": 17.33, "O": 62.34}, "how_its_cells_were_made": "The learned potential PET-MAD-S 1.6 cooled 6 melts of about 100 atoms (starting temperature 4400 to 4500 K) at 96 to 99 K/ps, with its pressure corrected to DFT's, to 45% of their starting temperature, and then to 300 K in a few ps. VASP, in r²SCAN+rVV10 without spin, then relaxed each glass's atoms and volume at 0 K. Springs kept the hot anions from pairing. So fast a quench leaves more disorder than a real glass has, and the composition may really crystallise or unmix.", "cell": "Number 4 of 6. One cell's values scatter about the glass's.", "atoms_in_the_cell": {"Al": 9, "Hf": 12, "La": 17, "O": 63}, "structure": {"method": "A learned potential's quench, last relaxed in r²SCAN+rVV10 by our DFT code.", "cubic_cell_side_angstrom": 11.419, "positions_angstrom": {"Al": [[5.31, 10.45, 3.55], [5.48, 7.57, 4.68], [2.14, 11.26, 4.17], [2.59, 10.4, 9.8], [2.38, 1.65, 8.45], [11.03, 2.87, 8.59], [10.19, 1.09, 10.86], [8.35, 2.21, 1.38], [9.69, 4.08, 6.02]], "Hf": [[3.12, 6.18, 6.88], [1.91, 6.57, 1.94], [10.37, 4.72, 2.82], [10.44, 5.64, 10.53], [6.14, 4.34, 5.7], [2.04, 9.79, 1.03], [8.25, 6.83, 1.28], [5.99, 9.9, 9.02], [10.64, 8.58, 3.25], [7.34, 4.06, 10.91], [7.67, 6.48, 8.69], [8.25, 6.49, 5.14]], "La": [[5.13, 7.06, 11.21], [7.63, 10.27, 1.09], [5.0, 1.17, 5.87], [11.16, 1.15, 2.67], [4.94, 4.42, 2.37], [2.02, 7.21, 9.96], [9.88, 9.25, 9.53], [11.41, 0.33, 6.55], [4.88, 1.22, 0.33], [8.34, 9.84, 6.13], [11.22, 7.43, 6.82], [1.77, 3.44, 0.27], [3.31, 9.58, 6.74], [4.68, 3.7, 8.69], [1.73, 3.85, 4.64], [8.05, 1.53, 8.4], [7.92, 1.71, 4.29]], "O": [[9.71, 8.02, 4.98], [9.29, 8.52, 1.86], [6.74, 2.87, 1.22], [0.99, 8.52, 2.22], [4.22, 4.56, 6.33], [5.34, 10.73, 7.33], [0.13, 6.37, 3.14], [2.09, 11.32, 8.41], [1.52, 10.22, 5.46], [4.25, 7.54, 5.94], [10.41, 1.27, 9.13], [9.52, 5.11, 0.89], [5.04, 8.75, 3.51], [1.34, 1.38, 4.58], [3.88, 9.28, 9.3], [0.14, 1.47, 0.45], [6.45, 2.74, 7.02], [10.54, 10.47, 3.77], [6.68, 5.48, 0.89], [9.72, 5.77, 6.35], [8.75, 6.11, 3.21], [0.98, 2.35, 7.67], [1.21, 9.5, 10.57], [3.63, 2.77, 1.53], [8.91, 7.18, 10.74], [0.0, 3.99, 9.86], [10.65, 9.79, 7.39], [3.62, 2.01, 7.32], [2.91, 5.51, 3.32], [10.79, 3.77, 4.7], [8.14, 4.12, 5.14], [0.74, 5.98, 0.31], [9.74, 3.14, 7.45], [1.76, 11.13, 2.48], [3.14, 11.09, 11.31], [8.99, 0.76, 6.12], [3.03, 2.37, 9.92], [6.64, 11.11, 4.59], [6.42, 7.98, 9.3], [3.87, 11.1, 4.43], [11.24, 7.02, 9.26], [9.29, 2.99, 2.63], [0.65, 3.69, 2.38], [7.04, 8.08, 5.34], [5.71, 2.93, 4.29], [9.49, 10.93, 11.09], [1.42, 5.57, 6.16], [8.83, 7.83, 7.83], [8.88, 2.33, 11.13], [2.05, 7.82, 7.62], [3.41, 5.74, 8.8], [6.73, 8.1, 1.01], [6.34, 2.61, 9.95], [3.37, 5.52, 0.63], [6.23, 10.96, 10.62], [6.99, 5.77, 6.95], [7.88, 10.51, 8.41], [3.06, 8.08, 0.84], [5.61, 11.18, 2.0], [8.56, 0.69, 2.19], [6.06, 5.9, 4.31], [6.17, 5.31, 9.79], [8.72, 4.85, 9.57]]}}, "density": {"method": "The volume that VASP's r²SCAN+rVV10 gave after the learned potential's quench.", "known_error": "It was 4% from the measured density (root mean square) in 45 oxide glasses and dense films.", "g_per_cm3": 6.42}, "thermal_conductivity": {"method": "Calculated by the harmonic theory of Allen and Feldman, in r²SCAN+rVV10 without spin, by our plane-wave PAW DFT code. That relaxed the cell's atoms again at its volume, to 0.003 eV/Å, and found its force constants by perturbation theory, at 500 eV and Γ. They were interpolated to 4×4×4 wavevectors, with the long-ranged forces of the Born charges. A mode's diffusivity sums its couplings to the others by the heat flux, and we gave that sum's delta function a Gaussian's standard deviation of 1 meV, which is four spacings of the lower half of the modes. The modes have Bose–Einstein statistics, and the structure is frozen at every temperature. Anharmonicity, the long free paths of sound waves, any electrons' heat and a film's interfaces are left out.", "known_error": "It usually reads low, and it failed its check on films. For about 55 bulk oxide glasses at room temperature, it gave a median 0.8 of the measured value, and 0.65 to 1.1 for eight in ten. About a quarter of those were measured as diffusivities, which we multiplied by our own heat capacities. For 19 oxide and nitride films the median was 0.8 too, but that range was 0.5 to 1.6, and it predicted the changes between one laboratory's films no better than assuming none. In–Zn and In–Ga–Zn oxides read 0.45 to 0.75, and no oxide of Hf or Zr could be checked. Other temperatures are nearly unchecked, and the cold values can be much lower still, as Si₃N₄'s was at 100 K.", "at_300_k_w_per_m_k": 0.721, "along_x_y_and_z_at_300_k_w_per_m_k": [0.706, 0.769, 0.688], "by_temperature_w_per_m_k": {"100 K": 0.383, "150 K": 0.516, "200 K": 0.61, "250 K": 0.675, "300 K": 0.721, "400 K": 0.778, "500 K": 0.809, "600 K": 0.828}}, "dielectric_response": {"method": "Perturbation theory in r²SCAN+rVV10 by our DFT code, on a shifted 2×2×2 mesh, with the ions' part from the harmonic modes at Γ. One soft mode can dominate that part in a cell.", "known_error": "These weren't themselves checked against measurements. In 356 oxide cells both constants were a median 2% above those of a method in VASP, whose static constant erred by about 25% against measured oxides. That one was 1.6 to 1.8 times too high for five of nine films with much La or Zr, and only 0.4 to 0.6 of the four highest measured constants, those of Nb₂O₅, SrTa₂O₆, LaLuO₃ and a bismuth borate.", "electronic_dielectric_constant": 3.81, "static_dielectric_constant": 16.8, "mean_born_charges_e": {"Al": 2.69, "Hf": 4.62, "La": 4.08, "O": -2.36}}, "run_times": ["r²SCAN+rVV10 relaxation, perturbation theory with a field and Allen–Feldman sums in our DFT code (101 atoms): 789 s on 16 vCPUs (AMD EPYC)."]}